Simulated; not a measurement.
{"formula": "Ca2Co2O5", "space_group": "Pbcm", "property": "Bader charges", "method": {"name": "r²SCAN+U (U = 2.3 eV on Co), with Bader's analysis of the density", "program": "our DFT code", "known_error": "In our tests on over 100 crystals, our DFT code's and VASP's mean charges of an element differed by 0.01 e in the median, and by about 0.3 e at most, in perchlorates, where our DFT code's match a calculation with all the electrons."}, "notes": ["Sites are numbered by element in the order of the structure's list, and are given only where an element's atoms differ by 0.05 e or more.", "A Bader charge is not an oxidation state: in a salt it's usually smaller, and in an alloy it also counts how the atoms share the space.", "Our own script averages the atoms' charges, and gives any maximum of the density on a bond between two like atoms of a non-metal or metalloid to those atoms.", "Electrons between the atoms, as in an electride, count as an atom's unless the density has a maximum there.", "The remaining notes are on the crystal's structure and ground state.", "r²SCAN+U can choose the wrong magnetic order, or give one to a crystal that really has none."], "caution": "The crystal's structure or ground state is in some doubt; see the notes after the results.", "structure": {"cell": {"a": 5.236, "b": 10.939, "c": 14.938}, "sites": [["Ca", "8e", 0.0074, 0.2394, 0.108], ["Ca", "8e", 0.4901, 0.0103, 0.1081], ["Co", "4a", 0, 0, 0], ["Co", "4c", 0.5002, 0.25, 0], ["Co", "4d", 0.0447, 0.4704, 0.25], ["Co", "4d", 0.454, 0.7798, 0.25], ["O", "4d", 0.0848, 0.8053, 0.25], ["O", "4d", 0.4135, 0.4445, 0.25], ["O", "8e", 0.0203, 0.0303, 0.1398], ["O", "8e", 0.2475, 0.626, 0.5109], ["O", "8e", 0.2523, 0.1239, 0.5155], ["O", "8e", 0.4873, 0.2195, 0.1396]], "relaxed_in": "r²SCAN+U (U = 2.3 eV on Co)", "starting_structure": "a measured one from the Crystallography Open Database"}, "values": {"mean_charges_e": {"Ca": 1.59, "Co": 1.56, "O": -1.26}, "charges_of_unlike_sites_e": {"O1": -1.3, "O2": -1.3, "O3": -1.26, "O4": -1.24, "O5": -1.24, "O6": -1.26}, "mean_basin_volumes_Å3": {"Ca": 11.4, "Co": 8.8, "O": 13.3}}, "ground_state": {"method": "r²SCAN+U", "program": "our DFT code", "energy_above_hull_meV_per_atom": 70, "magnetic_order": "ferrimagnetic"}, "notes_on_the_results": {"notes": ["The remaining notes are on the crystal's structure and ground state.", "The crystal comes out as a metal with its U, which suits insulators: a U favours moments, and an order of charges or orbitals that would open a gap can be missed."]}, "run_times": {"this_property": ["Our DFT code, r²SCAN+U single point with Bader charges (72 atoms, 120 k-points, spin-polarised): 13 min on 16 vCPUs (AMD EPYC)."]}}